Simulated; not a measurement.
{"formula": "LaAlO3", "space_group": "R-3c", "property": "a dopant's or impurity's charge states, levels and formation energy", "of": {"defect": "Co on La's site"}, "series": ["Guests on La's site in LaAlO3 (R-3c)", "Co on La's site in different crystals"], "results": {"r²SCAN": {"method": {"name": "r²SCAN supercell at one k-point, searched from several starting structures in PBEsol, corrected for its size, and set against HSE06's band edges", "program": "VASP 6.6.1 for the supercells and the alignment of the band edges, and our DFT code for the host's permittivities, gap in HSE06 and competing phases, with our own scripts for the search, the relaxations and the size correction", "known_error": "As it's run here, against 45 measured levels of 3d metals on a site (19 in Si or Ge), this method was 0.21 eV off on average, or 17% of the gap (101% at worst), and mostly too high, where guessing mid-gap is 24% off. Any that it didn't find in the gap (8) count as at its edge. That missed our pass mark, since it often mistook the change from one guest to another. As it's run here, 30 levels of 3d metals were 0.19 eV from measured ones on average, or 22% of their mean depth, and mostly too high. Any that it didn't find in the gap (1) count as at its edge. The tests of the method as it's run here weren't blind: the calculation, and our rules for which values count, were refined after results on those cases had been seen, though nothing was fitted to them. With earlier builds and no larger supercell, a blind test passed our mark on 28 levels of Ti to Cu, nearly all in tetrahedral semiconductors, whose depths were 0.18 eV from measured ones on average (21% of the mean depth), though both in gaps of over 3.5 eV were 0.8 eV too high. Formation energies were checked only for 8 interstitial 3d metals in Si, and were 0.43 eV (16%) from measured ones on average, and mostly too low.", "formation_energies": "They are VASP's, all lowered by 0.13 eV, which is our DFT code's difference from it on single points at a charge of −1, each with its own elements. That is because VASP's PAW files here are lighter. At a charge of +1 the shifted energy still lies about 0.11 eV above our DFT code's."}, "values": {"host_band_gap_in_HSE06_eV": 5.32, "stable_charges": [1, 0, -1, -2], "further_charges_may_be_stable": true, "transition_levels": [{"charges": "+1/0", "above_valence_band_eV": 0.8, "below_conduction_band_eV": 4.52}, {"charges": "0/-1", "above_valence_band_eV": 1.53, "below_conduction_band_eV": 3.79}, {"charges": "-1/-2", "above_valence_band_eV": 3.99, "below_conduction_band_eV": 1.33}], "formation_energy_with_fermi_level_at_valence_band_top_eV": {"+1": 1.92, "0": 2.72, "-1": 4.24, "-2": 8.23, "-3": 14.15}, "formation_energy_with_fermi_level_in_mid_gap_eV": 1.58, "growth_for_these_energies": {"favours_the_defect": "most", "chemical_potentials_from_elements_at_0_K_eV": {"Co": -1.77, "La": -8.14}, "in_equilibrium_with": ["O₂ gas at 1000 K and 1 bar", "solid Co₃O₄ from the Materials Project", "solid Al₂O₃ from the Materials Project"]}, "unpaired_electrons": {"+1": null, "0": null, "-1": 3, "-2": 2}, "capture_of_a_carrier": {"charge_before": -2, "captures": "hole", "zero_phonon_line_eV": 3.99, "relaxation_energy_eV": 1.08, "mean_phonon_energy_meV": 55, "huang_rhys_factor": null, "classical_barrier_to_nonradiative_capture_eV": 1.95, "emission_peak_if_radiative_eV": 2.9, "emission_width_at_300_K_eV": 0.65}}, "bader_charges": {"method": "Bader's partition of r²SCAN's density in our DFT code, on VASP's structures and spins, in units of e. They are usually much smaller than formal charges.", "by_the_cell's_charge": {"+1": {"guest": 1.58, "atom_that_it_replaces": 2.15, "nearest_neighbours": [{"element": "O", "count": 5, "mean_charge": -1.35, "in_the_perfect_crystal": -1.58}]}, "0": {"guest": 1.4, "atom_that_it_replaces": 2.15, "nearest_neighbours": [{"element": "O", "count": 5, "mean_charge": -1.44, "in_the_perfect_crystal": -1.58}]}, "−1": {"guest": 1.31, "atom_that_it_replaces": 2.15, "nearest_neighbours": [{"element": "O", "count": 5, "mean_charge": -1.56, "in_the_perfect_crystal": -1.58}]}, "−2": {"guest": 0.8, "atom_that_it_replaces": 2.15, "nearest_neighbours": [{"element": "O", "count": 5, "mean_charge": -1.58, "in_the_perfect_crystal": -1.58}]}}}, "second_code": {"method": "Our DFT code repeated the stable states in r²SCAN as single points on VASP's structures and spins, with its own PAW files and its own energies of the elements. It then searched each for a lower electronic state, with the spin free and the atoms held. The structures, the band edges, any change in a larger supercell and any hydrogen-like estimate are taken from the first calculation, so those aren't checked.", "levels_above_valence_band": {"(+1/0)": {"VASP_eV": 0.8, "dft_eV": 0.89, "difference_as_percent_of_the_gap": 1.6}, "(0/−1)": {"VASP_eV": 1.53, "dft_eV": 1.56, "difference_as_percent_of_the_gap": 0.5}, "(−1/−2)": {"VASP_eV": 3.99, "dft_eV": 4.0, "difference_as_percent_of_the_gap": 0.3}}, "formation_energy_from_the_elements_in_mid_gap": {"VASP_eV": 8.08, "dft_eV": 7.95, "difference_as_percent": -1.6}, "search_by_charge": {"+1": "It found no state more than 0.05 eV lower.", "0": "It found a state 0.10 eV below its first run, with no net spin.", "−1": "It found no state more than 0.05 eV lower.", "−2": "It found no state more than 0.05 eV lower."}}, "g0w0": {"method": "Our DFT code ran G₀W₀ from r²SCAN, without spin–orbit coupling, on the host's own cell, with a k-mesh of 3×3×3, and on the defect's closed shells, with the supercell's 80 sites and one k-point. A closed shell's quasiparticle gives the level with the atoms held, and our own code corrects that for the cell's size, taking its charge as a point. VASP's energy of the relaxation that follows is added where an electron leaves, and subtracted where one arrives. A level that takes several electrons at once is the mean of its steps. These levels weren't converged in the cell's size or checked against measurements, and a d or f level can depend strongly on the functional from which G₀W₀ starts.", "host's_gap_eV": 5.89, "levels": {"(+1/0)": {"r²SCAN's_level_as_percent_of_HSE06's_gap": 15, "no_value_in_G₀W₀": "Some of the charge went to a band."}}}}, "HSE06": {"method": {"name": "HSE06 supercell at one k-point, with the atoms relaxed from where r²SCAN left them after a search in PBEsol, and also from where the other hybrid did, and corrected for its size", "program": "Our DFT code, after the semilocal runs in VASP 6.6.1, with our own scripts for the search, the relaxations and the size correction", "known_error": "As it's run here, against 45 measured levels of 3d metals on a site (19 in Si or Ge), this method was 0.18 eV off on average, or 16% of the gap (101% at worst), where guessing mid-gap is 24% off. Any that it didn't find in the gap (7) count as at its edge. That missed our pass mark, since it often mistook the change from one guest to another. As it's run here, 30 levels of 3d metals were 0.18 eV from measured ones on average, or 21% of their mean depth. Any that it didn't find in the gap (5) count as at its edge. The tests of the method as it's run here weren't blind: the calculation, and our rules for which values count, were refined after results on those cases had been seen, though nothing was fitted to them."}, "values": {"host_band_gap_eV": 5.48, "stable_charges": [1, 0, -1, -2], "further_charges_may_be_stable": true, "transition_levels": [{"charges": "+1/0", "above_valence_band_eV": 0.3, "below_conduction_band_eV": 5.18}, {"charges": "0/-1", "above_valence_band_eV": 1.11, "below_conduction_band_eV": 4.37}, {"charges": "-1/-2", "above_valence_band_eV": 4.25, "below_conduction_band_eV": 1.23}], "capture_of_a_carrier": {"charge_before": -2, "captures": "hole", "zero_phonon_line_eV": 4.25, "relaxation_energy_eV": 1.18, "mean_phonon_energy_meV": 58, "huang_rhys_factor": null, "classical_barrier_to_nonradiative_capture_eV": 1.98, "emission_peak_if_radiative_eV": 3.06, "emission_width_at_300_K_eV": 0.69}}}, "DD-RSH-CAM": {"method": {"name": "DD-RSH-CAM supercell at one k-point, with the atoms relaxed from where r²SCAN left them after a search in PBEsol, and also from where the other hybrid did, and corrected for its size", "program": "Our DFT code, after the semilocal runs in VASP 6.6.1, with our own scripts for the search, the relaxations and the size correction", "known_error": "As it's run here, against 42 measured levels of 3d metals on a site (19 in Si or Ge), this method was 0.23 eV off on average, or 19% of the gap (89% at worst), where guessing mid-gap is 24% off. Any that it didn't find in the gap (7) count as at its edge. That missed our pass mark, since it often mistook the change from one guest to another. It gave no value for 3 more. As it's run here, 27 levels of 3d metals were 0.44 eV from measured ones on average, or 51% of their mean depth. We count that as a miss. Any that it didn't find in the gap (7) count as at its edge. It gave no value for 3 more, which may be the harder ones. The tests of the method as it's run here weren't blind: the calculation, and our rules for which values count, were refined after results on those cases had been seen, though nothing was fitted to them."}, "values": {"host_band_gap_eV": 6.42, "stable_charges": [1, 0, -1, -2], "further_charges_may_be_stable": true, "transition_levels": [{"charges": "+1/0", "above_valence_band_eV": 0.72, "below_conduction_band_eV": 5.7}, {"charges": "0/-1", "above_valence_band_eV": 1.69, "below_conduction_band_eV": 4.73}, {"charges": "-1/-2", "above_valence_band_eV": 5.84, "below_conduction_band_eV": 0.58}], "capture_of_a_carrier": {"charge_before": 0, "captures": "electron", "zero_phonon_line_eV": 4.73, "relaxation_energy_eV": 1.42, "mean_phonon_energy_meV": 70, "huang_rhys_factor": null, "classical_barrier_to_nonradiative_capture_eV": 1.92, "emission_peak_if_radiative_eV": 3.3, "emission_width_at_300_K_eV": 0.79}}}}, "agreement": "The functionals r²SCAN, HSE06 and DD-RSH-CAM agree that this defect can turn positive (a donor level) or negative (an acceptor level), and that it is stable at a charge of +1, 0, −1 and −2. A level counts here however deep it is, and needn't dope the crystal. Further charges may be stable in each. Of the levels that can be compared, (−1/−2) differs most: r²SCAN, HSE06 and DD-RSH-CAM put it 75%, 78% and 91% of the way up their gaps, and differ by 16% of the gap. These results aren't independent: the hybrids start from r²SCAN's structures and spins, or from each other's, and try no other charge, and r²SCAN takes HSE06's band edges. At a charge of +1 the two hybrids ended in different structures. Each tried the other's only where its notes say so, and no value of r²SCAN's comes from either. At a charge of +2 their spins differ, with a net moment of 0 μB in r²SCAN, 4 μB in HSE06 and 0 μB in DD-RSH-CAM. At a charge of +1 their spins differ, with a net moment of 1 μB in r²SCAN, 1 μB in HSE06 and 5 μB in DD-RSH-CAM. At a charge of 0 their spins differ, with a net moment of 0 μB in r²SCAN, 2 μB in HSE06 and 4 μB in DD-RSH-CAM.", "formation_energy_from_the_elements_in_mid_gap": {"about": "The guest comes from its element at 0 K, and any atom that it replaces returns to its own, so no compound limits their chemical potentials. The Fermi level is in the middle of HSE06's gap, and each method has its own lowest charge there. The elements have r²SCAN's structures and magnetic orders in each method, but for weak moments and moves worth under 0.05 eV, and any change that r²SCAN found in a larger supercell is added in each. Unless it's noted otherwise, the r²SCAN and rev-vdW-DF2 values are VASP's, shifted by our DFT code's difference from it on single points in r²SCAN. The HSE06 value comes from the same code and supercells as its levels, with no dispersion forces. The rev-vdW-DF2 value comes from single points in VASP on r²SCAN's structures and spins, at each charge within 0.5 eV of the lowest in r²SCAN. HSE06's and rev-vdW-DF2's formation energies haven't been checked against measurements. HSE06's value rests on elemental Co and La, and a hybrid is poorly suited to a magnetic metal.", "r²SCAN": {"program": "VASP, shifted towards our DFT code", "charge": -1, "energy_eV": 7.95}, "HSE06": {"program": "our DFT code", "charge": -1, "energy_eV": 6.61, "by_charge_with_fermi_level_at_valence_band_top_eV": {"+1": 7.95, "0": 8.24, "−1": 9.35, "−2": 13.6}}, "rev-vdW-DF2": {"program": "VASP, shifted towards our DFT code", "charge": -1, "energy_eV": 8.43}, "agreement": {"on_the_sign": "they agree", "spread_eV": 1.82, "spread_as_percent_of_the_mean_size": 24}}, "explaining_quantities": {"about": "These are for the first supercell, and the charges that came out stable, except those whose energy is only an estimate. Each functional relaxes from the last one's structure, and stops once it's predicted to gain under 8 meV more (16 in r²SCAN, after its first step), so distances may be a few hundredths of an Å off its own minimum, or still the last one's. One k-point can split bonds that should be equal, by as much as 6% for a soft centre in a narrow gap, and so a splitting of that size doesn't show a real distortion. A guest's move off its site may be false too. Orbitals are Kohn–Sham ones at the supercell's one k-point, which misses the band edges, and count from that functional's own valence-band top with no correction for the cell's charge, so they aren't transition levels. The nearest atoms needn't all be bonded.", "host_band_edges_on_r²SCAN's_structure_with_the_mean_potentials_aligned": {"r²SCAN": {"valence_band_top_eV": 0.0, "conduction_band_bottom_eV": 4.39}, "HSE06": {"valence_band_top_eV": -0.78, "conduction_band_bottom_eV": 4.54}}, "host_static_permittivity_in_r²SCAN_principal_values": [26.1, 26.1, 29.2], "r²SCAN": {"moments_and_shares": "within VASP's atomic spheres", "nearest_atoms_of_the_replaced_atom_Å": {"O": [2.52, 2.52, 2.52, 2.68, 2.68, 2.68, 2.68, 2.68, 2.68, 2.84, 2.85, 2.85]}, "by_charge": {"+1": {"is_settled": false, "nearest_atoms_Å": {"O": [1.81, 1.9, 1.9, 1.9, 1.91, 3.19, 3.19], "Al": [2.59, 2.59, 3.42], "La": [3.25, 3.26]}, "guest_off_its_site_Å": 1.08, "largest_move_of_a_host_atom_Å": 0.42, "the_cell's_moment_μB": 1, "moment_on_the_guest_μB": 0.93, "highest_filled_orbital": {"eV": -0.11, "percent_on_the_guest": 0}, "lowest_empty_orbital": {"eV": 0.26, "percent_on_the_guest": 74}}, "0": {"is_settled": false, "nearest_atoms_Å": {"O": [1.81, 1.96, 1.96, 1.96, 1.97, 3.16, 3.16], "Al": [2.57, 2.57, 3.4], "La": [3.21, 3.21]}, "guest_off_its_site_Å": 1.07, "largest_move_of_a_host_atom_Å": 0.36, "the_cell's_moment_μB": 0, "highest_filled_orbital": {"eV": 0.04, "percent_on_the_guest": 59}, "lowest_empty_orbital": {"eV": 1.84, "percent_on_the_guest": 74}}, "-1": {"nearest_atoms_Å": {"O": [2.13, 2.13, 2.15, 2.18, 2.18, 2.81, 2.91], "Al": [2.72, 2.89, 2.93, 3.05], "La": [3.07]}, "guest_off_its_site_Å": 0.83, "largest_move_of_a_host_atom_Å": 0.26, "the_cell's_moment_μB": 3, "moment_on_the_guest_μB": 2.62, "highest_filled_orbital": {"eV": 0.64, "percent_on_the_guest": 89}, "lowest_empty_orbital": {"eV": 2.92, "percent_on_the_guest": 90}}, "-2": {"nearest_atoms_Å": {"O": [2.16, 2.18, 2.2, 2.34, 2.46, 2.93, 2.98, 3.15, 3.22], "Al": [2.7, 2.73], "La": [3.2]}, "guest_off_its_site_Å": 0.78, "largest_move_of_a_host_atom_Å": 0.17, "the_cell's_moment_μB": 2, "moment_on_the_guest_μB": 1.92, "highest_filled_orbital": {"eV": 3.27, "percent_on_the_guest": 94}, "lowest_empty_orbital": {"eV": 4.86, "percent_on_the_guest": 1}}}}, "HSE06": {"moments_and_shares": "Hirshfeld's and Voronoi's, in our DFT code", "nearest_atoms_of_the_replaced_atom_Å": {"O": [2.49, 2.49, 2.5, 2.68, 2.68, 2.69, 2.69, 2.69, 2.69, 2.86, 2.88, 2.88]}, "by_charge": {"+2": {"is_settled": false, "nearest_atoms_Å": {"O": [1.92, 1.94, 1.99, 2.02, 2.54, 2.59, 3.16, 3.18], "Al": [2.75, 2.78, 3.17, 3.17]}, "guest_off_its_site_Å": 0.75, "largest_move_of_a_host_atom_Å": 0.51, "the_cell's_moment_μB": 4, "moment_on_the_guest_μB": 3.13, "highest_filled_orbital": {"eV": -0.02, "percent_on_the_guest": 0}, "lowest_empty_orbital": {"eV": 0.89, "percent_on_the_guest": 0}}, "+1": {"nearest_atoms_Å": {"O": [1.79, 1.87, 1.87, 1.87, 1.88, 3.21, 3.21], "Al": [2.58, 2.58, 3.43], "La": [3.24, 3.24]}, "guest_off_its_site_Å": 1.11, "largest_move_of_a_host_atom_Å": 0.44, "the_cell's_moment_μB": 1, "moment_on_the_guest_μB": 1.16, "highest_filled_orbital": {"eV": -0.1, "percent_on_the_guest": 0}, "lowest_empty_orbital": {"eV": 1.67, "percent_on_the_guest": 49}}, "0": {"nearest_atoms_Å": {"O": [1.93, 1.93, 1.93, 1.93, 2.02, 3.14, 3.17], "Al": [2.6, 2.6, 3.38], "La": [3.24, 3.26]}, "guest_off_its_site_Å": 1.0, "largest_move_of_a_host_atom_Å": 0.41, "the_cell's_moment_μB": 2, "moment_on_the_guest_μB": 1.97, "highest_filled_orbital": {"eV": -0.04, "percent_on_the_guest": 0}, "lowest_empty_orbital": {"eV": 2.63, "percent_on_the_guest": 47}}, "-1": {"nearest_atoms_Å": {"O": [2.14, 2.14, 2.14, 2.15, 2.16, 2.84, 2.92], "Al": [2.71, 2.89, 2.92, 3.06], "La": [3.07]}, "guest_off_its_site_Å": 0.84, "largest_move_of_a_host_atom_Å": 0.26, "the_cell's_moment_μB": 3, "moment_on_the_guest_μB": 2.7, "highest_filled_orbital": {"eV": -0.03, "percent_on_the_guest": 5}, "lowest_empty_orbital": {"eV": 5.11, "percent_on_the_guest": 84}}, "-2": {"nearest_atoms_Å": {"O": [2.16, 2.18, 2.19, 2.36, 2.47, 2.95, 2.99, 3.17, 3.24], "Al": [2.68, 2.72], "La": [3.2]}, "guest_off_its_site_Å": 0.79, "largest_move_of_a_host_atom_Å": 0.18, "the_cell's_moment_μB": 2, "moment_on_the_guest_μB": 1.91, "highest_filled_orbital": {"eV": 3.03, "percent_on_the_guest": 89}, "lowest_empty_orbital": {"eV": 6.07, "percent_on_the_guest": 1}}}}, "DD-RSH-CAM": {"moments_and_shares": "Hirshfeld's and Voronoi's, in our DFT code", "nearest_atoms_of_the_replaced_atom_Å": {"O": [2.5, 2.51, 2.51, 2.68, 2.68, 2.68, 2.69, 2.69, 2.69, 2.86, 2.86, 2.87]}, "by_charge": {"+2": {"is_settled": false, "nearest_atoms_Å": {"O": [2.05, 2.11, 2.21, 2.25, 2.32, 2.43, 3.04, 3.21], "Al": [2.66, 2.9, 3.04], "La": [3.22]}, "guest_off_its_site_Å": 0.77, "largest_move_of_a_host_atom_Å": 0.35, "the_cell's_moment_μB": 0, "moment_on_the_guest_μB": 2.8, "highest_filled_orbital": {"eV": -0.04, "percent_on_the_guest": 1}, "lowest_empty_orbital": {"eV": 2.7, "percent_on_the_guest": 0}}, "+1": {"nearest_atoms_Å": {"O": [1.87, 1.89, 1.95, 1.98, 2.19, 3.04, 3.16, 3.3], "Al": [2.58, 2.77, 3.28], "La": [3.28]}, "guest_off_its_site_Å": 0.99, "largest_move_of_a_host_atom_Å": 0.41, "the_cell's_moment_μB": 5, "moment_on_the_guest_μB": 3.33, "highest_filled_orbital": {"eV": -0.1, "percent_on_the_guest": 0}, "lowest_empty_orbital": {"eV": 2.6, "percent_on_the_guest": 3}}, "0": {"nearest_atoms_Å": {"O": [1.92, 1.93, 1.97, 2.03, 2.04, 3.13, 3.13], "Al": [2.63, 2.63, 3.39], "La": [3.26, 3.27]}, "guest_off_its_site_Å": 0.99, "largest_move_of_a_host_atom_Å": 0.41, "the_cell's_moment_μB": 4, "moment_on_the_guest_μB": 3.35, "highest_filled_orbital": {"eV": -0.1, "percent_on_the_guest": 0}, "lowest_empty_orbital": {"eV": 4.84, "percent_on_the_guest": 85}}, "-1": {"nearest_atoms_Å": {"O": [2.14, 2.15, 2.15, 2.17, 2.17, 2.83, 2.91], "Al": [2.72, 2.89, 2.93, 3.06], "La": [3.1]}, "guest_off_its_site_Å": 0.82, "largest_move_of_a_host_atom_Å": 0.26, "the_cell's_moment_μB": 3, "moment_on_the_guest_μB": 2.8, "highest_filled_orbital": {"eV": -0.06, "percent_on_the_guest": 1}, "lowest_empty_orbital": {"eV": 6.95, "percent_on_the_guest": 1}}, "-2": {"nearest_atoms_Å": {"O": [2.18, 2.23, 2.24, 2.38, 2.48, 2.93, 2.97, 3.15, 3.21], "Al": [2.71, 2.74], "La": [3.24]}, "guest_off_its_site_Å": 0.75, "largest_move_of_a_host_atom_Å": 0.18, "the_cell's_moment_μB": 2, "moment_on_the_guest_μB": 1.94, "highest_filled_orbital": {"eV": 2.8, "percent_on_the_guest": 90}, "lowest_empty_orbital": {"eV": 7.11, "percent_on_the_guest": 1}}}}}, "structure": {"host": {"relaxed_in": "r²SCAN", "relaxed_by": "our DFT code", "cell": {"a": 5.369, "c": 13.111}, "sites": [["La", "6a", 0, 0, 0.25], ["Al", "6b", 0, 0, 0], ["O", "18e", 0.47, 0, 0.25]], "starting_structure": "a measured one from the Crystallography Open Database"}, "defect_in_r²SCAN": {"supercell_vectors_Å": [[-5.369, 3.1, 8.74], [-5.369, -3.1, -8.74], [0.0, -6.199, 8.74]], "the_16_nearest_atoms_from_the_guest_by_charge_Å": {"+1, not settled": [["O", 0.91, -1.56, 0.0], ["O", -1.52, -1.12, -0.19], ["O", 0.5, 0.07, -1.83], ["O", -0.3, -0.4, 1.84], ["O", 1.74, 0.77, 0.19], ["Al", -0.55, -2.26, 1.14], ["Al", 2.24, -0.65, -1.13], ["O", 0.76, 2.02, 2.35], ["O", -2.13, 0.35, -2.35], ["La", -0.57, -2.25, -2.28], ["La", 2.23, -0.63, 2.28], ["Al", -0.61, 0.96, -3.23], ["Al", -0.52, 1.01, 3.23], ["Al", -3.2, -0.53, -1.12], ["Al", 2.06, 2.51, 1.12], ["O", -3.36, 0.93, 0.04]], "0, not settled": [["O", 0.91, -1.57, 0.0], ["O", -0.34, -0.43, 1.88], ["O", 0.55, 0.08, -1.88], ["O", -1.57, -1.16, -0.16], ["O", 1.8, 0.78, 0.16], ["Al", -0.57, -2.23, 1.13], ["Al", 2.22, -0.63, -1.14], ["O", 0.77, 1.99, 2.33], ["O", -2.1, 0.33, -2.34], ["La", -0.56, -2.21, -2.25], ["La", 2.2, -0.62, 2.25], ["Al", -0.52, 0.98, 3.21], ["Al", -0.59, 0.94, -3.22], ["Al", -3.18, -0.55, -1.11], ["Al", 2.07, 2.48, 1.1], ["O", -3.37, 0.92, 0.05]], "-1": [["O", 1.08, -1.79, 0.37], ["O", -1.47, -0.02, -1.55], ["O", 1.12, -0.28, -1.81], ["O", -1.5, -1.47, 0.58], ["O", 2.04, 0.64, 0.45], ["Al", 2.48, -0.91, -0.61], ["O", -0.03, 2.22, -1.73], ["Al", -0.23, 0.66, -2.8], ["O", -0.02, -0.96, 2.75], ["Al", -0.23, -2.45, 1.58], ["Al", -2.87, -0.87, -0.59], ["La", -0.24, -2.52, -1.74], ["O", -3.16, 0.68, 0.47], ["O", -1.6, 1.34, 2.64], ["O", -1.65, 2.99, 0.4], ["O", 1.11, 3.2, 0.61]], "-2": [["O", 1.08, 1.87, -0.06], ["O", -1.61, 1.47, -0.04], ["O", 2.1, -0.66, -0.05], ["O", 0.88, 0.27, 2.15], ["O", -0.22, 0.91, -2.27], ["Al", 2.32, 0.88, 1.05], ["Al", -0.4, 2.45, -1.15], ["O", -1.87, 0.02, 2.25], ["O", 0.94, -1.6, -2.34], ["O", -0.27, -2.25, 2.18], ["La", -0.4, 2.38, 2.1], ["O", -1.83, -1.35, -2.28], ["La", 2.25, 0.84, -2.2], ["Al", -0.4, -0.67, 3.19], ["Al", -3.03, 0.85, 1.03], ["Al", 2.25, -2.2, -1.13]]}}}, "notes": {"on all the methods": ["Charges from +2 to −3 were calculated, in a supercell of 80 atoms whose images lie 10.7 Å apart. There, at one mean-value k-point, away from Γ, VASP relaxed 114 defect structures with PBEsol, and then, with r²SCAN, the best at each charge that the defect held. A relaxation stops, often at its first step in the second functional, once it is predicted to gain under 4 meV more in the first or 8 meV in the second (16 after its first step), and that gain is counted. One that runs out of steps may have up to 50 meV left. The size correction (after Kumagai and Oba) uses a static permittivity of 26 to 29 by axis. Of the structures in PBEsol, 48 began from random distortions, at charges of +1, 0, −1 and −2, and one of these came to no usable end. Where PBEsol left other forms near the best there, the lowest few were relaxed in r²SCAN too. Last, ten in PBEsol began from the best structure of a nearby charge. That stage, with its finds carried to nearby charges, lowered the first supercell's own state by 0.08 eV at −1.", "With r²SCAN, VASP also ran the states that are stable or nearly so in a larger supercell, of 200 atoms whose images lie 14.2 Å apart, but at a charge of +1, a carrier that was held in the first cell didn't stay localised there by our test, which can be too strict. So they all keep the first cell's energies, of which that state's is less sure than usual.", "An electron that might trap itself beside it wasn't sought.", "Only the nearest neighbours are listed, so longer bonds may be left out.", "Every value leaves out spin–orbit coupling, which in r²SCAN hardly changes the host's gap.", "The host was relaxed with its symmetry kept. On a coarser k-mesh that both codes took, VASP's gap with the supercell's PAW files differs from our DFT code's in HSE06 by +0.005 eV (+0.1%), and in DD-RSH-CAM by +0.012 eV (+0.2%).", "DD-RSH-CAM's share of exact exchange comes from the electronic permittivity in r²SCAN, and wasn't made self-consistent. Fitted to the screening in the random-phase approximation on r²SCAN's bands, its inverse range is 1.53 Å⁻¹.", "The search can still miss a lower structure. In 91 settled defects of a random sample, twelve further random starting structures at each charge that they held lowered the least energy at some Fermi level by over 0.1 eV in 11, in r²SCAN's first supercell. The median of those falls was 0.4 eV (17% of the gap), and the largest 1.9 eV. Counting unstable charges too, 27 of 424 states fell by over 0.1 eV. This record's values include no such further random structures.", "At a charge of −1, the stage with random starts replaced the search's earlier state, for a gain of under 0.5 eV. That earlier state didn't go on to any larger supercell or hybrid, where it could be the lower. ", "To scale any error here, 0.1 eV is 1.9% of this crystal's gap in HSE06. The tests and other runs of ours that the methods' notes cite mostly used earlier builds of the programs."], "on r²SCAN": ["At a charge of 0, r²SCAN in our DFT code has a state with no net spin that lies 0.10 eV lower on the same structure. It isn't known whether that state is the defect's own or has some of its charge in a band.", "At a charge of +2, HSE06's search found another spin lower, by up to 0.48 eV. That may not have been run or counted in r²SCAN, so its energy there may be too high, and a level wrong or missing.", "Aligned by the mean electrostatic potential, HSE06's valence-band top lies 0.78 eV below r²SCAN's, and its conduction-band bottom 0.14 eV above r²SCAN's, whose gap is 4.39 eV with the supercell's settings. Unless it is said below, a deep level stays put while those edges move, so its depth changes by that edge's shift.", "At a charge of 0, it has 5 O at 1.81 to 1.97 Å, where La had 12 O at 2.52 to 2.85 Å (of which 7 O are now 3.16 to 3.81 Å away), and lies 1.1 Å off the site. At a charge of −1, with three unpaired electrons and 89% of the atoms' spin on one Co, it has 6 O at 2.13 to 2.81 Å, where La had 12 O at 2.52 to 2.85 Å (of which 6 O are now 2.91 to 3.44 Å away), and lies 0.8 Å off the site. At a charge of +1, with one unpaired electron and 76% of the atoms' spin on one Co, it has 5 O at 1.81 to 1.91 Å, where La had 12 O at 2.52 to 2.85 Å (of which 7 O are now 3.19 to 3.83 Å away), and lies 1.1 Å off the site. At a charge of −2, with two unpaired electrons and 94% of the atoms' spin on one Co, it has 5 O at 2.16 to 2.46 Å, where La had 12 O at 2.52 to 2.85 Å (of which 7 O are now 2.93 to 3.47 Å away), and lies 0.8 Å off the site.", "At a charge of −2 the defect can capture a hole from the valence-band top, which frees 3.99 eV. The atoms then move, by 5.5 amu^½ Å in mass-weighted distance, and give 1.08 eV to phonons, so the emission peaks at 2.90 eV. Of that relaxation, 0.42 eV is the correction for the cell's size, mostly for the ions' polarisation beyond it. The motion and its forces are only those within the cell. By the forces that set off that motion, the phonons' mean energy is 55 meV. That makes the band 0.58 eV wide at half its height in the cold, and 0.65 eV at 300 K. The two states' parabolas cross 1.9 eV up, which is the classical barrier to capture without light. Any error in HSE06's gap passes into these energies. Stiff modes rule the phonons' mean energy, and far softer ones the atoms' motion, so that Huang–Rhys factor can't be trusted. This isn't the light of a transition within Co's own d or f shells, which wasn't calculated. The hole is taken from its band's edge, though by this method it first traps itself in this crystal, by 0.36 eV, which would lower the zero-phonon line by as much. In our tests of an earlier version of this method in GaN, emission peaks were 0.15 to 0.9 eV too low, or 4 to 26% of its gap.", "Where Co has a partly filled d or f shell, its levels are less sure, since r²SCAN misplaces such a shell. The spin isn't settled, since with three unpaired electrons the charge of +1 lies only about 0.07 eV higher than with one; and with two unpaired electrons the charge of 0 lies only about 0.04 eV higher than with none. Much of the conduction-band bottom lies on La, whose 4f levels r²SCAN misplaces, so the defect's levels are less sure than usual. The search stops at a charge of −3, though the defect may have room for more electrons. So a level may be missing, and the formation energy too high where the Fermi level is high. Runs beyond it were made, but some didn't settle or moved atoms too far out for this cell.", "With the Fermi level at the valence-band top, the formation energy is 3.84 eV at a charge of +2. By these runs that charge is never stable, and in a larger cell the defect may not keep it.", "O₂ is taken as no richer than at 1000 K and 1 bar, and all else is at 0 K. With the Fermi level less than 1.20 eV below the conduction-band bottom its energy is below zero, so it would form until it had pushed the Fermi level back.", "The size correction reaches 1.6 eV, so the energy at a charge of −3 is less sure. HSE06 often makes so wide a gap too narrow, by a few tenths of an eV or, in the widest, by over 2 eV, so levels may lie further from one edge or both than is given, and one just inside the true gap may be missed. The edges' error also passes into the formation energies of charged states, and of those with a shallow or localised carrier.", "The chemical potentials rest on energies at 0 K in r²SCAN, by our DFT code, of the elements, the host and any competing phases, each relaxed within its symmetry and searched for lower magnetic states in small cells. Those phases were picked from lists of known and predicted crystals by earlier calculations and learned potentials' estimates, so one may have been missed. Unmeasured cells that seem to be only the host with a little of the guest weren't counted."], "on HSE06": ["Our DFT code then relaxed the perfect cell and twelve of the defect's structures in HSE06, on the same lattice. The perfect cell's atoms moved by up to 0.03 Å, which gained 0.03 eV, and the defect's structures were given the same moves beforehand. The valence-band top and the gap of 5.48 eV are HSE06's by our DFT code for the crystal's own cell, whose atoms were relaxed likewise, but on a k-mesh and with its symmetry kept. That widened the gap by 0.16 eV.", "At a charge of +2 the last holes include some on the host's atoms, up to 6.1 Å from the guest. Their level of 0.08 eV is hardly deeper, if at all, than that of a hole in the perfect crystal, which we estimate at 0.14 eV. So that charge isn't counted. Whether a charge more positive than +1 is stable isn't known.", "At each structure's end our DFT code searched for a lower electronic state, with the net spin free. The atoms were held in that search, so it can miss a state that is lower only once they have moved. At a charge of +2 the state that counts is that search's, with four unpaired electrons, and lies 0.48 eV below the state with no net spin from which the search began, which is part of its gain on relaxing.", "At a charge of +2 the defect was also relaxed from the structure and spin that it has in DD-RSH-CAM, which gave the state that counts, whose gain on relaxing is from there. At a charge of +1 the defect was also relaxed from the structure and spin that it has in DD-RSH-CAM, which gave no clearly lower state that it holds tightly. At a charge of 0 the defect was also relaxed from the structure and spin that it has in DD-RSH-CAM, which gave no clearly lower state that it holds tightly.", "As the Fermi level rises through the gap, the defect's charge seems to go from +2 to +1, then 0, then −1, then −2. (+2/+1) isn't settled, and came out 0.08 eV above the valence-band top and 5.39 eV below the conduction-band bottom. (+1/0) lies 0.30 eV above the valence-band top and 5.18 eV below the conduction-band bottom. (0/−1) lies 1.11 eV above the valence-band top and 4.37 eV below the conduction-band bottom. (−1/−2) lies 4.25 eV above the valence-band top and 1.23 eV below the conduction-band bottom.", "Counting from the valence-band top, the study from r²SCAN's energies, in HSE06's gap of 5.32 eV on r²SCAN's structure, has (+1/0) at 0.80 eV; (0/−1) at 1.53 eV; (−1/−2) at 3.99 eV.", "At a charge of 0, with two unpaired electrons and 86% of the atoms' spin on one Co, it has 5 O at 1.93 to 2.02 Å, where La had 12 O at 2.49 to 2.87 Å (of which 7 O are now 3.14 to 3.71 Å away), and lies 1.0 Å off the site. At a charge of +1, with one unpaired electron and 84% of the atoms' spin on one Co, it has 5 O at 1.79 to 1.88 Å, where La had 12 O at 2.49 to 2.87 Å (of which 7 O are now 3.21 to 3.85 Å away), and lies 1.1 Å off the site. At a charge of −1, with three unpaired electrons and 90% of the atoms' spin on one Co, it has 6 O at 2.14 to 2.84 Å, where La had 12 O at 2.49 to 2.87 Å (of which 6 O are now 2.92 to 3.46 Å away), and lies 0.8 Å off the site. At a charge of +2, with four unpaired electrons and 53% of the atoms' spin on one Co, it has 6 O at 1.92 to 2.59 Å, where La had 12 O at 2.49 to 2.87 Å (of which 6 O are now 3.16 to 3.52 Å away), and lies 0.7 Å off the site. At a charge of −2, with two unpaired electrons and 94% of the atoms' spin on one Co, it has 5 O at 2.16 to 2.47 Å, where La had 12 O at 2.49 to 2.87 Å (of which 7 O are now 2.95 to 3.47 Å away), and lies 0.8 Å off the site.", "The defect's own relaxation in HSE06 gained 0.91 eV at +2, 0.05 eV at +1, 0.04 eV at 0, 0.02 eV at −1, 0.03 eV at −2 and 0.04 eV at −3.", "At a charge of −2 the defect can capture a hole from the valence-band top, which frees 4.25 eV. The atoms then move, by 5.6 amu^½ Å in mass-weighted distance, and give 1.18 eV to phonons, so the emission peaks at 3.06 eV. Of that relaxation, 0.43 eV is the correction for the cell's size, mostly for the ions' polarisation beyond it. The motion and its forces are only those within the cell. By the forces that set off that motion, the phonons' mean energy is 58 meV. That makes the band 0.62 eV wide at half its height in the cold, and 0.69 eV at 300 K. The two states' parabolas cross 2.0 eV up, which is the classical barrier to capture without light. Any error in HSE06's gap passes into these energies. Stiff modes rule the phonons' mean energy, and far softer ones the atoms' motion, so that Huang–Rhys factor can't be trusted. This isn't the light of a transition within Co's own d or f shells, which wasn't calculated. This hybrid's light, as it's calculated here, wasn't checked against measurement.", "Where Co has a partly filled d or f shell, its levels are less sure, since its starting structures and spins come from semilocal functionals, and a hybrid too can misplace such a shell. Much of the conduction-band bottom lies on La, whose 4f levels r²SCAN misplaces, so the defect's levels are less sure than usual. That near the valence-band top, and at so high a charge, (+2/+1) may not lie in the gap at all, given the error of the correction for the cell's size. The search stops at a charge of −3, though the defect may have room for more electrons. So a level may be missing where the Fermi level is high. Runs beyond it were made, but some didn't settle or moved atoms too far out for this cell.", "HSE06 often makes so wide a gap too narrow, by a few tenths of an eV or, in the widest, by over 2 eV, so levels may lie further from one edge or both than is given, and one just inside the true gap may be missed.", "The search can miss holes that are trapped on separate anions, and the hybrid was given a further start for them only where its notes say so, on one choice of atoms. So a state with several holes may lie lower than any here, by some tenths of an eV or more, which would move or add levels on the valence band's side."], "on DD-RSH-CAM": ["Our DFT code then relaxed the perfect cell and eleven of the defect's structures in DD-RSH-CAM, on the same lattice. The perfect cell's atoms moved by up to 0.02 Å, which gained 0.02 eV, and the defect's structures were given the same moves beforehand. The valence-band top and the gap of 6.42 eV are DD-RSH-CAM's by our DFT code for the crystal's own cell, whose atoms were relaxed likewise, but on a k-mesh and with its symmetry kept. That widened the gap by 0.10 eV. DD-RSH-CAM's share of exact exchange falls from 100% at short range to 23% at long range, which is the inverse of the crystal's electronic permittivity, and is half way between at 0.3 Å.", "A charge of +2 isn't counted, since its last carriers may belong to the host, and stay near the defect only in so small a cell. But it may be a real state of the defect.", "At each structure's end our DFT code searched for a lower electronic state, with the net spin free. The atoms were held in that search, so it can miss a state that is lower only once they have moved. At a charge of +2 the state that counts is that search's, with opposed moments and no net spin, and lies 2.94 eV below the state with no net spin from which the search began, which is part of its gain on relaxing. At a charge of +1 the state that counts is that search's, with five unpaired electrons, and lies 0.04 eV below the state with three unpaired electrons from which the search began, which is part of its gain on relaxing. At a charge of 0 the state that counts is that search's, with four unpaired electrons, and lies 1.25 eV below the state with no net spin from which the search began, which is part of its gain on relaxing.", "At a charge of +1 the defect was also relaxed from the structure and spin that it has in HSE06, which gave no clearly lower state that it holds tightly. At a charge of 0 the defect was also relaxed from the structure and spin that it has in HSE06, which gave no clearly lower state that it holds tightly.", "As the Fermi level rises through the gap, the defect's charge seems to go from +2 to +1, then 0, then −1, then −2. (+2/+1) isn't settled, and came out 0.57 eV above the valence-band top and 5.85 eV below the conduction-band bottom. (+1/0) lies 0.72 eV above the valence-band top and 5.70 eV below the conduction-band bottom. (0/−1) lies 1.69 eV above the valence-band top and 4.73 eV below the conduction-band bottom. (−1/−2) lies 5.84 eV above the valence-band top and 0.58 eV below the conduction-band bottom.", "Counting from the valence-band top, the study from r²SCAN's energies, in HSE06's gap of 5.3 eV, has (+1/0) at 0.80 eV; (0/−1) at 1.53 eV; (−1/−2) at 3.99 eV. That puts (+1/0) 4.52 eV, (0/−1) 3.79 eV and (−1/−2) 1.33 eV below HSE06's conduction-band bottom.", "At a charge of 0, with four unpaired electrons and 84% of the atoms' spin on one Co, it has 5 O at 1.92 to 2.04 Å, where La had 12 O at 2.51 to 2.86 Å (of which 7 O are now 3.13 to 3.69 Å away), and lies 1.0 Å off the site. At a charge of +1, with five unpaired electrons and 67% of the atoms' spin on one Co, it has 5 O at 1.87 to 2.19 Å, where La had 12 O at 2.51 to 2.86 Å (of which 7 O are now 3.04 to 3.68 Å away), and lies 1.0 Å off the site. At a charge of −1, with three unpaired electrons and 93% of the atoms' spin on one Co, it has 6 O at 2.14 to 2.83 Å, where La had 12 O at 2.51 to 2.86 Å (of which 6 O are now 2.91 to 3.44 Å away), and lies 0.8 Å off the site. At a charge of +2, it has 6 O at 2.05 to 2.43 Å, where La had 12 O at 2.51 to 2.86 Å (of which 6 O are now 3.04 to 3.51 Å away), and lies 0.8 Å off the site. At a charge of −2, with two unpaired electrons and 96% of the atoms' spin on one Co, it has 5 O at 2.18 to 2.48 Å, where La had 12 O at 2.51 to 2.86 Å (of which 7 O are now 2.93 to 3.44 Å away), and lies 0.7 Å off the site.", "In DD-RSH-CAM some of the charge is in a band at a charge of −3, so that state is left out.", "The defect's own relaxation in DD-RSH-CAM gained 3.19 eV at +2, 0.53 eV at +1, 1.31 eV at 0, 0.02 eV at −1 and 0.04 eV at −2.", "At a charge of 0 the defect can capture an electron from the conduction-band bottom, which frees 4.73 eV. The atoms then move, by 8.8 amu^½ Å in mass-weighted distance, and give 1.42 eV to phonons, so the emission peaks at 3.30 eV. Of that relaxation, 0.43 eV is the correction for the cell's size, mostly for the ions' polarisation beyond it. The motion and its forces are only those within the cell. By the forces that set off that motion, the phonons' mean energy is 70 meV. That makes the band 0.74 eV wide at half its height in the cold, and 0.79 eV at 300 K. The two states' parabolas cross 1.9 eV up, which is the classical barrier to capture without light. Any error in DD-RSH-CAM's gap passes into these energies. Stiff modes rule the phonons' mean energy, and far softer ones the atoms' motion, so that Huang–Rhys factor can't be trusted. This isn't the light of a transition within Co's own d or f shells, which wasn't calculated. This hybrid's light, as it's calculated here, wasn't checked against measurement.", "Where Co has a partly filled d or f shell, its levels are less sure, since its starting structures and spins come from semilocal functionals, and a hybrid too can misplace such a shell. Much of the conduction-band bottom lies on La, whose 4f levels r²SCAN misplaces, so the defect's levels are less sure than usual. The search stops at a charge of −3, though the defect may have room for more electrons. So a level may be missing where the Fermi level is high. Runs beyond it were made, but some didn't settle or moved atoms too far out for this cell.", "In our tests on oxides of Zn, Cd or main-group metals, DD-RSH-CAM's gap was usually wider than the measured one, in nine of them by 0.7 eV on average. So this gap may be too wide, and levels may lie nearer one edge or both than is given.", "The search can miss holes that are trapped on separate anions, and the hybrid was given a further start for them only where its notes say so, on one choice of atoms. So a state with several holes may lie lower than any here, by some tenths of an eV or more, which would move or add levels on the valence band's side."]}, "run_times": ["HSE06 single point, with a search for lower states, in our DFT code, 2 runs (80 atoms): 240 to 1,043 s each on 8 vCPUs (AMD EPYC).", "HSE06 relaxation, with a search for lower states, in our DFT code, 15 runs (80 atoms): 300 to 6,223 s each on 8 vCPUs (AMD EPYC, Intel Xeon).", "HSE06 band edges of the host in our DFT code (10 atoms): 9 s on 16 vCPUs (AMD EPYC).", "HSE06 relaxation of the host's own cell in our DFT code (10 atoms): 35 s on 8 vCPUs (Intel Xeon).", "HSE06 band edges of the host in our DFT code (10 atoms): 36 s on 8 vCPUs (Intel Xeon).", "DD-RSH-CAM single point, with a search for lower states, in our DFT code, 2 runs (80 atoms): 349 to 2,594 s each on 8 vCPUs (AMD EPYC).", "DD-RSH-CAM relaxation, with a search for lower states, in our DFT code, 14 runs (80 atoms): 354 to 11,838 s each on 8 vCPUs (AMD EPYC, Intel Xeon).", "DD-RSH-CAM band edges of the host in our DFT code (10 atoms): 19 s on 16 vCPUs (AMD EPYC).", "DD-RSH-CAM relaxation of the host's own cell in our DFT code (10 atoms): 54 s on 8 vCPUs (Intel Xeon).", "DD-RSH-CAM band edges of the host in our DFT code (10 atoms): 38 s on 8 vCPUs (AMD EPYC).", "HSE06 single point of a reference in our DFT code, 2 runs (2 to 4 atoms): 67 to 372 s each on 8 vCPUs (AMD EPYC).", "r²SCAN single point, with a search for lower states, in our DFT code, 5 runs (80 atoms): 42 to 820 s each on 8 vCPUs (AMD EPYC, Intel Xeon).", "r²SCAN single point of a reference in our DFT code, 2 runs (2 to 4 atoms): 5 to 17 s each on 8 vCPUs (AMD EPYC).", "G₀W₀ of the host in our DFT code (10 atoms): 23 s on 16 vCPUs (Intel Xeon).", "G₀W₀ of a doped supercell in our DFT code (80 atoms): 134 s on 16 vCPUs (Intel Xeon)."]}